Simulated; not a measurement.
{"formula": "KCrMo2O8", "space_group": "P-3m1", "property": "orbital make-up of the electronic states", "method": {"name": "r²SCAN+U (U = 1 eV on Cr and 2.7 eV on Mo), with Löwdin's projections of the states", "program": "our DFT code", "known_error": "In our tests on eleven compounds of Cr to Ni, VASP's U, which acts on other orbitals than our DFT code's, gave the d states 1 to 9 points more of the valence edge, in one made the lowest empty state another band's, and moved the d states' centre up by up to 0.4 eV and the anion's p down by up to 0.6 in the five where those were compared, while another choice of orbitals often changes a share by 10 to 60% of itself."}, "notes": ["Our DFT code projects the states on free atoms' orbitals, made orthogonal by Löwdin's method, and our own script averages over energy, so counts and shares are approximate.", "A shell's centre is the mean energy of the middle 80% of its filled states, over all its element's atoms, and its marks are the means around their 10% and 90% points. Its count includes its share of the bonds, so a formally empty shell has one too.", "What a shell has below the lowest energy that is counted, as in the 2s bands of N, O and F, is left out, so its count can be short.", "Energies are from the valence-band top, and states are counted down to −12 eV, or −17 for K 3p. A shell may have gaps between its marks, so its centre is a mean and needn't be a level. Weight in a distant band can pull a mark far out, and the centre too.", "The U lowers the filled states of the shell that it acts on and raises the empty ones, so these figures depend on its size.", "The shares of the highest filled and the lowest empty state are means over any states that are degenerate with them. Those within 0.3 eV can differ, since a flatter band nearby can outweigh that state.", "The rest of the states lies in shells that aren't named, such as most elements' outer s, or in no orbital, as between the atoms. Most metals' empty p shells aren't projected on, so their neighbours' counts and shares take in part of that weight.", "The remaining notes are on the crystal's structure and ground state.", "In our tests on oxides, the gap in r²SCAN with a U missed measured ones by 0.5 eV on average, and was about as often too wide as too narrow.", "r²SCAN+U can choose the wrong magnetic order, or give one to a crystal that really has none."], "structure": {"cell": {"a": 5.651, "c": 7.033}, "sites": [["K", "1a", 0, 0, 0], ["Cr", "1b", 0, 0, 0.5], ["Mo", "2d", "1/3", "2/3", 0.2556], ["O", "2d", "1/3", "2/3", 1.0106], ["O", "6i", 0.1607, 0.8393, 0.3345]], "relaxed_in": "r²SCAN+U (U = 1 eV on Cr and 2.7 eV on Mo)", "starting_structure": "a calculated one from the Open Quantum Materials Database"}, "values": {"filled_shells": {"K 3p": {"electrons_per_atom": 6.0, "centre_eV": -11.67, "lower_mark_eV": -11.7, "upper_mark_eV": -11.6}, "Cr 3d": {"electrons_per_atom": 4.0, "centre_eV": -2.21, "lower_mark_eV": -5.2, "upper_mark_eV": -0.1}, "Mo 4d": {"electrons_per_atom": 3.4, "centre_eV": -4.45, "lower_mark_eV": -5.4, "upper_mark_eV": -3.0}, "O 2p": {"electrons_per_atom": 4.8, "centre_eV": -2.87, "lower_mark_eV": -5.1, "upper_mark_eV": -1.2}}, "shares_within_0.3_eV_of_the_valence_band_top_percent": {"Cr 3d": 55, "O 2p": 39, "Mo 4d": 3, "the rest": 3}, "shares_within_0.3_eV_of_the_conduction_band_bottom_percent": {"Cr 3d": 40, "Mo 4d": 34, "O 2p": 16, "the rest": 10}, "shares_of_the_highest_filled_state_percent": {"Cr 3d": 55, "O 2p": 40, "Mo 4d": 2, "the rest": 3}, "shares_of_the_lowest_empty_state_percent": {"Mo 4d": 39, "Cr 3d": 39, "O 2p": 15, "the rest": 7}}, "ground_state": {"method": "r²SCAN+U", "program": "our DFT code", "energy_above_hull_meV_per_atom": 6, "magnetic_order": "antiferromagnetic"}, "notes_on_the_results": {"notes": ["The highest energy at which K 3p holds most of the states is −11.59 eV, and the next band begins 5.65 eV above that.", "The remaining notes are on the crystal's structure and ground state.", "The crystal lies 6 meV per atom above another structure of this formula, one from the Materials Project in space group C2/c."]}, "run_times": {"this_property": ["Our DFT code, r²SCAN+U single point with density of states (24 atoms, 5×5×5 k-mesh, 12×12×12 k-mesh for the density of states, spin-polarised): 7.7 min on 16 vCPUs (Intel Xeon)."]}}